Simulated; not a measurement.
{"formula": "Ge", "space_group": "P6_3/mmc", "property": "doping limits", "method": {"name": "r²SCAN supercells of the charged native defects, at one k-point, corrected for their size, and set against HSE06's band edges", "program": "VASP 6.6.1, with our DFT code for the band edges and the permittivity, and pydefect 0.10.1 for the correction", "known_error": "Where two crystals' limits differed by 0.75 eV or more, the one with the lower value had reached the higher measured carrier density in 26 of 26 p-type pairs, mostly against three oxides, and 36 of 47 n-type ones, and in wide gaps the limits can be too hopeful by 0.7 eV or more."}, "notes": ["A limit is the Fermi level at which the first of these native defects costs nothing, and says nothing of whether a dopant dissolves or is shallow."], "caution": "The crystal's structure or ground state is in some doubt; see the notes after the results.", "values": {"host_band_gap_eV": 0.39, "p_type_limit_above_valence_band_eV": -1.72, "n_type_limit_below_conduction_band_eV": -0.68, "growth_for_these_limits": "that of the element itself"}, "structure": {"cell": {"a": 3.996, "c": 6.603}, "sites": [["Ge", "4f", "1/3", "2/3", 0.063]], "relaxed_in": "r²SCAN", "starting_structure": "a calculated one from the Materials Project"}, "ground_state": {"method": "r²SCAN", "program": "our DFT code", "energy_above_hull_meV_per_atom": 16, "magnetic_order": "none"}, "notes_on_the_results": {"notes": ["The limits are from vacancies of Ge; interstitial Ge. Net charges are in brackets, with any spin. The elements' usual charges are no guide here, so each is taken with its electrons paired at growing charges of both signs, up to one that is too great for it, and beyond 4 only as far as its ions' full charges lead. Unpaired electrons are tried where one of those states has a level for them. A listed state needn't be the defect's stable one anywhere in the gap, and at a high charge may include carriers that the host traps beside it. A defect that rebuilds its bonds in a way that wasn't calculated may cost less, which would make a limit too hopeful. The supercell has 48 atoms, and its images lie 10.4 Å apart. There, at one mean-value k-point, away from Γ, VASP relaxed 35 defect structures with PBEsol, and then, with r²SCAN, each defect's best at each charge that it held. A relaxation stops, often at its first step in the second functional, once it is predicted to gain under 4 meV more in the first or 8 meV in the second, and that gain is counted. One that runs out of steps may have up to 50 meV left. The size correction (after Kumagai and Oba) uses a static permittivity of 13.9 to 15.6 by axis, from our DFT code's perturbation theory with r²SCAN. That functional gives this crystal a direct gap of only 0.10 eV, so the permittivity is a rough one, from a coarse k-mesh that avoids the points of high symmetry.", "Aligned by the mean electrostatic potential, HSE06's valence-band top lies 0.11 eV below r²SCAN's, and its conduction-band bottom 0.17 eV above r²SCAN's, whose gap is 0.11 eV with the supercell's settings.", "p-type limit: −1.72 eV, counted from the valence-band top into the gap, and so inside the band. Only with the Fermi level there would interstitial Ge (2+) cost nothing. This is with a chemical potential, counted from the element at 0 K, of 0.00 eV for Ge.", "In that growth, with the Fermi level at the valence-band top, the formation energies, in the order in which the donors would pin it, are 3.45 eV for interstitial Ge (2+) and 3.73 eV for interstitial Ge (+, spin 1/2). Interstitial Ge (2+) has 12 Ge at 2.67 to 3.19 Å.", "n-type limit: −0.68 eV, counted from the conduction-band bottom into the gap, and so inside the band. Only with the Fermi level there would the Ge vacancy (4−) cost nothing. This is in the same growth.", "In that growth, with the Fermi level at the conduction-band bottom, the formation energies, in the order in which the acceptors would pin it, are 2.73 eV for the Ge vacancy (4−), 2.31 eV for the Ge vacancy (3−, spin 1/2), 2.13 eV for the Ge vacancy (2−), 4.41 eV for interstitial Ge (2−) and 4.34 eV for interstitial Ge (−, spin 1/2). Where a defect costs more at a greater charge, by these energies it never takes that charge with the Fermi level in the gap. Around the Ge vacancy (4−), its 4 nearest Ge (at first 2.46 Å away) move by 0.4 to 0.6 Å inwards.", "The Ge vacancy (2+), the Ge vacancy (+), interstitial Ge (4+) and interstitial Ge (3+) are left out, since each doesn't hold that charge here, and takes electrons from the valence band or from distant atoms. Interstitial Ge (4−) and interstitial Ge (3−) are left out, since each doesn't hold that charge here, and gives electrons to the conduction band or to distant atoms. Whether a defect holds a charge was tested only in PBEsol or r²SCAN, so a state that is left out might be held with the Fermi level between r²SCAN's band edge and HSE06's. Both limits lie beyond r²SCAN's own band edges, so such a state could pin the Fermi level sooner. A hole or an electron in a wide orbital that is made of a band's own states is taken to move with that band's edge from r²SCAN to HSE06. The formation energies above include that change, which is 0.17 eV for interstitial Ge (+, spin 1/2) and 0.17 eV for interstitial Ge (−, spin 1/2). Far inside a band, a charge state that wasn't calculated can form first. So may one that the defect doesn't hold at the band's edge. Such a limit can therefore be too hopeful, by up to about 1 eV.", "The remaining notes are on the crystal's structure and ground state.", "Another structure of this formula, a measured one (COD 9011999) in space group Fd-3m, lies 15 meV per atom below the crystal.", "In r²SCAN, a gap as narrow as this crystal's is often half the real one, or less."]}, "run_times": {"this_property": ["Our DFT code, r²SCAN single point, 2 runs (4 atoms): 5 s (144 k-points) and 12 s (2,890 k-points) on 4 vCPUs (AMD EPYC).", "Our DFT code, HSE06 single point with band energies, 3 runs (4 atoms, 196 k-points): from 17 s (bands at 1 k-point) to 19 s (bands at 3 k-points) on 16 vCPUs (AMD EPYC), summing to 55 s.", "Our DFT code, r²SCAN single point with band energies (4 atoms, 320 k-points, bands at 4 k-points): 4 s on 4 vCPUs (AMD EPYC).", "Our DFT code, r²SCAN DFPT permittivity and Born charges with their ground state (4 atoms, 144 k-points): 2.2 min on 4 vCPUs (AMD EPYC).", "Our DFT code, r²SCAN DFPT Γ-point phonons with their ground state (4 atoms, 144 k-points): 3.0 min on 4 vCPUs (AMD EPYC).", "pydefect, finite-size charge corrections, 42 runs: 2 to 3 s each on 4 vCPUs, summing to 90 s.", "Its runs, timed or not, include those on the perfect crystal, and any on an element, but not those behind its hull of competing phases."]}}